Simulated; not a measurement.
{"formula": "K2Co(SeO4)2·2H2O", "space_group": "P-1", "property": "phonon spectrum", "method": {"name": "harmonic phonons by finite displacements in r²SCAN+U", "program": "The DFT code for the forces and phonopy 4.13 for the interpolation, with our own scripts for the force constants and sums", "known_error": "In our tests of r²SCAN on magnetic insulators, mostly with a U, the highest optical frequency at Γ, without any longitudinal shift, was typically 1% from the measured one and at worst 35% (17 crystals), and the entropy, which lacks the spins' part, up to 22% too low (4)."}, "notes": ["The force constants are from frozen waves at 8 distinct wavevectors, on a superlattice that is at least 11 Å across.", "The LO–TO splitting is from Born charges and ε∞ found by perturbation theory with PBEsol+U, on the crystal as relaxed in PBEsol+U, with a U of 3.32 eV on Co, so the longitudinal modes and the highest frequency are less sure than the rest.", "The optical frequencies at Γ are without the shift of the longitudinal modes.", "The sums over the modes are given whether or not the crystal survives to each temperature, and leave out anharmonicity, thermal expansion and the spins' part.", "An instability between the calculated wavevectors could be missed, as could a weak one to a uniform strain.", "The Debye temperature is that of a Debye spectrum with the same mean frequency, and can lie far from the usual one, which rests on the sound waves.", "The dispersion's lines are in the reciprocal axes of the conventional cell, and run from Γ up to the wave that doubles the primitive cell. A point with * is interpolated, which is least sure for the lowest branches, and can make a real mode imaginary. At ζ = 0 the longitudinal modes have their shift for that direction.", "Wavevectors q are in the reciprocal axes of the conventional cell.", "The remaining notes are on the crystal's structure and ground state.", "In our tests on oxides, the gap in r²SCAN with a U missed measured ones by 0.5 eV on average, and was about as often too wide as too narrow.", "r²SCAN+U can choose the wrong magnetic order, or give one to a crystal that really has none."], "values": {"has_imaginary_modes": false, "highest_frequency_cm-1": 3599, "optical_frequencies_at_gamma_cm-1": [53, 63, 93, 96, 100, 117, 117, 127, 135, 140, 146, 152, 166, 168, 187, 193, 206, 214, 215, 225, 247, 265, 317, 323, 339, 358, 366, 377, 391, 398, 399, 411, 438, 459, 485, 496, 758, 774, 792, 798, 821, 826, 848, 863, 871, 887, 910, 922, 1645, 1648, 3403, 3403, 3565, 3566], "highest_longitudinal_frequency_at_gamma_cm-1": 3599, "frequencies_at_zone_boundary_cm-1": {"q = (0, 0, 1/2)": [33, 41, 57, 60, 81, 84, 92, 109, 110, 121, 130, 134, 147, 149, 160, 167, 174, 182, 184, 200, 214, 219, 240, 248, 265, 300, 327, 335, 366, 369, 387, 395, 404, 410, 414, 444, 450, 488, 490, 762, 774, 792, 807, 826, 831, 847, 868, 875, 893, 926, 932, 1647, 1656, 3402, 3403, 3566, 3580], "q = (0, 1/2, 1/2)": [42, 51, 64, 65, 75, 81, 104, 109, 116, 120, 123, 127, 136, 149, 156, 157, 175, 184, 185, 207, 213, 220, 231, 247, 267, 308, 325, 337, 364, 368, 376, 394, 397, 402, 412, 448, 481, 489, 496, 761, 776, 790, 807, 822, 827, 855, 876, 876, 902, 909, 931, 1645, 1648, 3402, 3406, 3565, 3566], "q = (1/2, 1/2, 0)": [45, 49, 68, 70, 77, 94, 94, 103, 114, 118, 124, 134, 143, 155, 168, 170, 175, 185, 192, 208, 216, 218, 231, 252, 258, 320, 323, 329, 343, 378, 392, 399, 402, 414, 416, 446, 462, 480, 488, 757, 761, 806, 806, 839, 848, 858, 861, 880, 906, 906, 922, 1651, 1658, 3413, 3415, 3564, 3570], "q = (1/2, 1/2, 1/2)": [47, 56, 78, 88, 93, 97, 99, 101, 109, 112, 120, 132, 155, 156, 165, 170, 175, 179, 188, 210, 215, 218, 229, 250, 264, 311, 319, 326, 350, 377, 394, 400, 406, 407, 422, 449, 459, 475, 480, 762, 763, 798, 811, 838, 848, 848, 856, 894, 897, 906, 929, 1650, 1662, 3412, 3414, 3565, 3570], "q = (0, 1/2, 0)": [47, 57, 64, 79, 79, 89, 91, 92, 94, 115, 133, 136, 140, 147, 150, 169, 171, 178, 180, 203, 219, 224, 235, 253, 265, 314, 329, 332, 352, 368, 388, 390, 402, 404, 406, 457, 480, 485, 491, 758, 778, 789, 803, 819, 828, 858, 863, 886, 899, 915, 935, 1647, 1652, 3403, 3405, 3569, 3574], "q = (1/2, 0, 0)": [56, 68, 75, 79, 84, 91, 100, 108, 118, 125, 131, 133, 138, 154, 159, 163, 169, 182, 193, 207, 213, 218, 233, 251, 260, 314, 320, 330, 344, 378, 392, 403, 404, 408, 414, 440, 465, 478, 485, 756, 762, 808, 810, 834, 848, 854, 859, 864, 898, 915, 927, 1653, 1656, 3410, 3418, 3565, 3572], "q = (1/2, 0, 1/2)": [58, 66, 66, 76, 92, 96, 98, 111, 127, 130, 134, 139, 140, 151, 159, 159, 169, 171, 190, 206, 217, 218, 234, 250, 260, 308, 319, 328, 348, 380, 393, 398, 407, 410, 420, 440, 457, 476, 496, 763, 763, 809, 809, 833, 843, 849, 864, 873, 885, 909, 936, 1653, 1653, 3408, 3417, 3564, 3570]}, "dispersion_cm-1": {"(ζ, 0, 0)": {"ζ = 0": [0, 0, 0, 53, 63, 95, 96, 109, 117, 117, 127, 135, 140, 146, 152, 168, 168, 190, 193, 213, 214, 221, 241, 247, 266, 317, 323, 339, 358, 366, 377, 398, 399, 411, 419, 438, 461, 490, 496, 757, 774, 792, 813, 826, 848, 851, 863, 880, 887, 917, 922, 1645, 1648, 3403, 3422, 3565, 3578], "ζ = 1/4*": [30, 44, 65, 70, 78, 91, 102, 105, 111, 115, 134, 137, 138, 150, 152, 166, 178, 187, 192, 199, 214, 223, 241, 251, 258, 317, 321, 336, 347, 375, 381, 398, 404, 412, 416, 447, 453, 486, 492, 757, 766, 805, 812, 828, 848, 854, 859, 871, 894, 915, 925, 1649, 1652, 3405, 3421, 3565, 3575], "ζ = 1/2": [56, 68, 75, 79, 84, 91, 100, 108, 118, 125, 131, 133, 138, 154, 159, 163, 169, 182, 193, 207, 213, 218, 233, 251, 260, 314, 320, 330, 344, 378, 392, 403, 404, 408, 414, 440, 465, 478, 485, 756, 762, 808, 810, 834, 848, 854, 859, 864, 898, 915, 927, 1653, 1656, 3410, 3418, 3565, 3572]}, "(0, ζ, 0)": {"ζ = 0": [0, 0, 0, 53, 63, 95, 96, 101, 117, 118, 127, 135, 140, 146, 165, 168, 169, 192, 193, 206, 214, 220, 226, 247, 267, 317, 323, 339, 358, 366, 386, 391, 398, 400, 411, 438, 478, 487, 496, 757, 776, 792, 801, 823, 826, 852, 863, 884, 887, 922, 939, 1645, 1655, 3403, 3405, 3565, 3589], "ζ = 1/4*": [32, 38, 56, 63, 63, 87, 93, 99, 110, 113, 131, 138, 138, 142, 162, 167, 173, 184, 190, 205, 212, 226, 229, 250, 266, 316, 323, 338, 355, 367, 387, 390, 398, 404, 410, 446, 478, 485, 496, 758, 777, 790, 802, 820, 827, 855, 864, 884, 893, 919, 937, 1646, 1654, 3403, 3405, 3567, 3581], "ζ = 1/2": [47, 57, 64, 79, 79, 89, 91, 92, 94, 115, 133, 136, 140, 147, 150, 169, 171, 178, 180, 203, 219, 224, 235, 253, 265, 314, 329, 332, 352, 368, 388, 390, 402, 404, 406, 457, 480, 485, 491, 758, 778, 789, 803, 819, 828, 858, 863, 886, 899, 915, 935, 1647, 1652, 3403, 3405, 3569, 3574]}, "(0, 0, ζ)": {"ζ = 0": [0, 0, 0, 53, 63, 95, 96, 100, 117, 119, 127, 135, 140, 146, 153, 168, 175, 193, 198, 207, 214, 225, 227, 247, 266, 317, 323, 341, 358, 366, 389, 396, 398, 406, 411, 438, 459, 485, 496, 757, 777, 792, 798, 826, 828, 856, 863, 887, 887, 922, 933, 1645, 1656, 3403, 3403, 3565, 3589], "ζ = 1/4*": [23, 27, 48, 58, 65, 90, 95, 104, 114, 118, 133, 134, 142, 147, 154, 171, 176, 183, 194, 205, 212, 223, 233, 248, 266, 309, 323, 339, 364, 366, 388, 396, 401, 408, 413, 439, 457, 485, 494, 759, 776, 792, 802, 826, 829, 852, 865, 879, 891, 923, 933, 1646, 1656, 3403, 3403, 3565, 3585], "ζ = 1/2": [33, 41, 57, 60, 81, 84, 92, 109, 110, 121, 130, 134, 147, 149, 160, 167, 174, 182, 184, 200, 214, 219, 240, 248, 265, 300, 327, 335, 366, 369, 387, 395, 404, 410, 414, 444, 450, 488, 490, 762, 774, 792, 807, 826, 831, 847, 868, 875, 893, 926, 932, 1647, 1656, 3402, 3403, 3566, 3580]}}, "density_of_states": {"bin_width_cm-1": 200, "percent_of_modes": [34, 23, 12, 4, 17, 0, 0, 0, 4, 0, 0, 0, 0, 0, 0, 0, 0, 7]}, "mean_frequency_cm-1": 643, "mean_frequency_by_element_cm-1": {"K": 124, "Co": 198, "H": 1701, "Se": 331, "O": 430}, "debye_temperature_of_the_mean_frequency_K": 1233, "widest_gap_cm-1": 1740, "branch_groups": [{"branches": 25, "range_cm-1": [0, 268], "kinetic_energy_percent": {"O": 50, "K": 24, "Se": 14, "Co": 10}}, {"branches": 10, "range_cm-1": [300, 424], "kinetic_energy_percent": {"O": 83}}, {"branches": 4, "range_cm-1": [437, 497], "kinetic_energy_percent": {"O": 49, "H": 41}}, {"branches": 12, "range_cm-1": [756, 941], "kinetic_energy_percent": {"O": 58, "H": 31, "Se": 11}}, {"branches": 2, "range_cm-1": [1645, 1662], "kinetic_energy_percent": {"H": 93}}, {"branches": 2, "range_cm-1": [3402, 3433], "kinetic_energy_percent": {"H": 94}}, {"branches": 2, "range_cm-1": [3563, 3599], "kinetic_energy_percent": {"H": 94}}], "zero_point_energy_meV_per_atom": 119.5, "vibrational_free_energy_meV_per_atom": {"50 K": 119, "100 K": 117, "200 K": 107, "298 K": 89, "600 K": 6, "1000 K": -155}, "vibrational_entropy_J_per_K_mol_atoms": {"50 K": 2.0, "100 K": 6.2, "200 K": 13.7, "298 K": 19.8, "600 K": 32.8, "1000 K": 43.8}, "isochoric_heat_capacity_J_per_K_mol_atoms": {"50 K": 3.8, "100 K": 8.3, "200 K": 13.6, "298 K": 16.5, "600 K": 20.6, "1000 K": 22.4}, "isochoric_specific_heat_at_298_K_J_per_g_K": 0.684, "mean_on_site_force_constant_N_per_m": {"K": 41, "Co": 177, "H": 268, "Se": 942, "O": 318}, "rms_displacement_along_one_axis_at_298_K_Å": {"K": 0.145, "Co": 0.102, "H": 0.184, "Se": 0.104, "O": 0.136}, "rms_displacement_along_one_axis_at_0_K_Å": {"K": 0.064, "Co": 0.045, "H": 0.142, "Se": 0.041, "O": 0.068}, "rms_displacement_by_axis_at_298_K_Å": {"K": {"a": 0.162, "b": 0.126, "c": 0.148}, "Co": {"a": 0.092, "b": 0.106, "c": 0.108}, "H": {"a": 0.178, "b": 0.207, "c": 0.178}, "Se": {"a": 0.092, "b": 0.113, "c": 0.117}, "O": {"a": 0.13, "b": 0.138, "c": 0.147}}}, "structure": {"cell": {"a": 5.56, "b": 6.56, "c": 7.462, "alpha": 111.35, "beta": 96.77, "gamma": 105.18}, "sites": [["K", "2i", 0.2732, 0.6796, 0.2637], ["Co", "1a", 0, 0, 0], ["H", "2i", 0.1388, 0.9853, 0.6896], ["H", "2i", 0.1484, 0.1508, 0.3884], ["Se", "2i", 0.3673, 0.6957, 0.7748], ["O", "2i", 0.0288, 0.0047, 0.2871], ["O", "2i", 0.1547, 0.7291, 0.9136], ["O", "2i", 0.2661, 0.4263, 0.6128], ["O", "2i", 0.3574, 0.2574, 0.0784], ["O", "2i", 0.4013, 0.8781, 0.6683]], "relaxed_in": "r²SCAN+U (U = 2.3 eV on Co)", "starting_structure": "a measured one from the Crystallography Open Database"}, "ground_state": {"method": "r²SCAN+U", "program": "dft", "energy_above_hull_meV_per_atom": 0, "magnetic_order": "antiferromagnetic"}, "notes_on_the_results": {"notes": ["The zone's boundary is listed only where a wave doubles the cell. The softest mode there has 35% of its kinetic energy on O, 34% on Se, 18% on K and 13% on Co, and moves the atoms mostly along b. O moves furthest.", "The forces are those of its calculated antiferromagnetic order at 0 K."]}, "run_times": {"this_property": ["r²SCAN+U single point, 279 runs (spin-polarised): from 22 s (38 atoms, 32 k-points) to 73 s (76 atoms, 16 k-points) on 16 vCPUs, summing to 3.7 h.", "PBEsol+U single point, 3 runs (38 atoms, spin-polarised): from 14 s (3×3×3 k-mesh) to 48 s (96 k-points) on 16 vCPUs (AMD EPYC), summing to 76 s.", "PBEsol+U search for the lowest filling of the orbitals (38 atoms, 8 k-points, spin-polarised, light settings): 1.9 min on 4 vCPUs (AMD EPYC).", "PBEsol+U relaxation (38 atoms, 3×3×3 k-mesh, spin-polarised, 8 steps): 35 s on 16 vCPUs (AMD EPYC).", "PBEsol+U single point with band energies, 2 runs (38 atoms, 96 k-points, spin-polarised): 57 s (bands at 37 k-points) and 82 s (bands at 106 k-points) on 16 vCPUs (AMD EPYC).", "PBEsol+U DFPT permittivity and Born charges with their ground state (38 atoms, 3×3×3 k-mesh, further k-points of its own for the field's response, spin-polarised): 5.5 min on 16 vCPUs (AMD EPYC).", "phonopy, phonon spectrum and thermal properties from given force constants (19 atoms): 9 s on 4 vCPUs (AMD EPYC).", "phonopy, phonon density of states from given force constants (19 atoms): 5 s on 4 vCPUs (AMD EPYC).", "phonopy, phonon dispersion from given force constants (19 atoms): 1 s on 4 vCPUs (AMD EPYC).", "Together these used 62 vCPU-hours."]}}